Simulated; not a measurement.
{"formula": "Ti4TaFe5", "space_group": "P4/mmm", "property": "orbital make-up of the electronic states", "method": {"name": "r²SCAN, with Löwdin's projections of the states", "program": "our DFT code", "known_error": "In our tests on 61 crystals, our DFT code and VASP agreed within 0.05 eV on a centre and 1 point on a share nine times in ten, but another choice of orbitals often changes a share by 10 to 60% of itself, and typically moves a centre by 0.1 eV, or by 0.3 for an early metal's d and 0.7 for a metal's p."}, "notes": ["Our DFT code projects the states on free atoms' orbitals, made orthogonal by Löwdin's method, and our own script averages over energy, so counts and shares are approximate.", "A shell's centre is the mean energy of the middle 80% of its filled states, over all its element's atoms, and its marks are the means around their 10% and 90% points. Its count includes its share of the bonds, so a formally empty shell has one too.", "Energies are from the Fermi level, and states are counted down to −12 eV, or −17 for Ti 3d and Ta 5d. A shell may have gaps between its marks, so its centre is a mean and needn't be a level. Weight in a distant band can pull a mark far out, and the centre too.", "Densities of states are of both spins, and are converged to about 5%, except beside narrow peaks and in dips. Those at the Fermi level are averaged over about 0.1 eV, so beside a steep edge they take in its tail.", "The rest of the states lies in shells that aren't named, such as most elements' outer s, or in no orbital, as between the atoms. Most metals' empty p shells aren't projected on, so their neighbours' counts and shares take in part of that weight.", "These states are calculated without spin–orbit coupling, which would split Ta 5d.", "The remaining notes are on the crystal's structure and ground state.", "r²SCAN puts the magnetic metals Cr, Fe and Co too low in energy beside many of their compounds, so one that has been made can seem unstable, most of all where that element is among its competing phases.", "r²SCAN can give a metal moments that are too large, or that the real one lacks, and can choose the wrong order."], "caution": "The crystal's structure or ground state is in some doubt; see the notes after the results.", "structure": {"cell": {"a": 2.955, "c": 14.986}, "sites": [["Ti", "2g", 0, 0, 0.2053], ["Ti", "2g", 0, 0, 0.4018], ["Ta", "1a", 0, 0, 0], ["Fe", "1d", 0.5, 0.5, 0.5], ["Fe", "2h", 0.5, 0.5, 0.1052], ["Fe", "2h", 0.5, 0.5, 0.3039]], "relaxed_in": "r²SCAN", "starting_structure": "a calculated one from the Alexandria database"}, "values": {"filled_shells": {"Ti 3d": {"electrons_per_atom": 2.9, "centre_eV": -2.32, "lower_mark_eV": -3.9, "upper_mark_eV": -1.0}, "Ta 5d": {"electrons_per_atom": 4.1, "centre_eV": -2.98, "lower_mark_eV": -4.8, "upper_mark_eV": -1.1}, "Fe 3d": {"electrons_per_atom": 7.0, "centre_eV": -2.01, "lower_mark_eV": -3.5, "upper_mark_eV": -1.0}}, "states_at_the_fermi_level_per_eV_per_atom": 0.41, "mean_states_per_eV_per_atom_in_ranges_from_the_fermi_level": {"−1.5 to 0 eV": 1.07, "−0.3 to 0 eV": 0.37, "0 to 0.3 eV": 0.43, "0 to 1.5 eV": 1.11}, "shares_at_the_fermi_level_percent": {"Fe 3d": 41, "Ti 3d": 27, "Ta 5d": 13, "the rest": 19}, "states_at_the_fermi_level_per_eV_per_atom_of_its_element": {"Ti 3d": 0.27, "Ta 5d": 0.55, "Fe 3d": 0.33}}, "ground_state": {"method": "r²SCAN", "program": "our DFT code", "energy_above_hull_meV_per_atom": 26, "magnetic_order": "antiferromagnetic", "kind_of_order_is_decided_in_this_method": false}, "notes_on_the_results": {"notes": ["Within 1.5 eV of the Fermi level the density of states, per eV and atom and averaged over about 0.1 eV, is highest (2.58) at −1.45 eV. It stays above half of that from −2.48 to −1.07 eV, which reaches beyond those 1.5 eV. Within 1.5 eV of the Fermi level it is lowest (0.29) at −0.40 eV.", "The remaining notes are on the crystal's structure and ground state.", "The magnetic order is undecided, since the lowest states are too close to rank with confidence.", "In its magnetic order, a distortion strains the crystal by up to 0.2%, which is averaged out in the structure that is given."]}, "run_times": {"this_property": ["Our DFT code, r²SCAN single point with density of states (20 atoms, 216 k-points, 1,210-point k-mesh for the density of states, spin-polarised): 4.4 min on 16 vCPUs (AMD EPYC)."]}}